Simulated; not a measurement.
{"series": "Crystals of Ga2 with 2 ligands bound by 1 C, 2 ligands bound by 1 N and 2 O to 2 metal atoms", "what_changes": "the ligands, or the crystal's form", "about": "These values are gathered from the members' own records, and the series may have further members that aren't given here. A pair of members is compared in the methods that have both. The methods disagree on it if two put it in opposite orders, each by more than any stated margin, and it's otherwise too close to tell if one is within that margin. Signs are counted likewise. A percentage is null where the mean size is within the margin. Agreement between methods doesn't show that they're right.", "quantities": [{"quantity": "the static energy of sublimation, in kJ/mol", "methods_and_checks": ["Plane-wave PAW DFT in VASP 6.6.1, at 520 eV, without spin–orbit coupling. rev-vdW-DF2 relaxed the crystal, with its cell and in its starting symmetry unless a mode at Γ proved clearly unstable, and the free molecule. r²SCAN-D4, r²SCAN+rVV10 and, in all but the dearest crystals, PBE0-D4 are single points on those structures. The compound is taken to stay this crystal and to evaporate whole: melting, other crystal forms, the loss of a ligand and decomposition weren't calculated, so a value doesn't show that it can be sublimed. In a check against measurements, rev-vdW-DF2 met our marks for enthalpies and temperatures, but missed our mark for changes between like compounds. They're mostly halides, carbonyls, cyclopentadienyls and β-diketonates, with no amide or alkoxide. Some vibrations, single points and gases' shapes were redone after its first scores. On 69 measured crystals the enthalpy's mean error was 13% in rev-vdW-DF2, 13% in r²SCAN-D4, 19% in r²SCAN+rVV10 and 11% in PBE0-D4, with biases of +8%, +3%, +17% and +3%. Part of that is the measurements', as two of one compound differ by 13% on average, in the 39 that have several. In rev-vdW-DF2 the change between 92 like pairs was off by 14 kJ/mol (81% of its mean size), with the right sign in 40 of the 53 changes of 10 kJ/mol or more. On 29, the kelvins at which a measured pressure is reached were off by 8%, 12%, 8% and 12%, in that order of methods, and the pressures by a mean 1.0, 1.6, 1.0 and 1.7 powers of ten. For the 16 metal-organics, hypothetical packings included, log10 of the calculated pressure over the measured one averaged +1.2, +1.9, +0.1 and +2.4, and 9 M(acac)3's entropies of sublimation were 12 to 20% too high, which r²SCAN+rVV10's high enthalpies offset. Hypothetical packings were off by 24% in 25 enthalpies and 15% in 6 temperatures, in rev-vdW-DF2. The worst temperature, ZrBr4's, was off by -44%."], "members": [{"member": "Ga2(C11H23NO3)2(Me)2 (C11H23NO3 is COCCN(CC(C)(C)[O-])CC(C)(C)[O-]; Me is [CH3-]) in P-1, hypothetical, packed as its analogue in COD 4083482", "rev-vdW-DF2": 195.5, "r²SCAN-D4": 179.5, "r²SCAN+rVV10": 209.2, "PBE0-D4": 164.8}, {"member": "Ga2(C12H26N2O2)2(Me)2 (C12H26N2O2 is CN(C)CCN(CC(C)(C)[O-])CC(C)(C)[O-]; Me is [CH3-]) in P2_1/c, hypothetical, packed as its analogue in COD 4083484", "rev-vdW-DF2": 180.4, "r²SCAN-D4": 163.4, "r²SCAN+rVV10": 190.9, "PBE0-D4": 150.7}], "agreement": {"margin": 2.0, "all methods": {"on_each_member's_sign": {"agree": 2, "disagree": 0}, "on_each_pair's_order": {"agree": 1, "disagree": 0}}, "r²SCAN-D4 against rev-vdW-DF2": {"on_each_member's_sign": {"agree": 2, "disagree": 0}, "on_each_pair's_order": {"agree": 1, "disagree": 0}, "mean_difference": -16.5, "mean_absolute_difference_as_percent_of_the_mean_size": 8.8, "mean_absolute_difference_in_changes_between_members_as_percent_of_their_mean_size": 6.6}, "r²SCAN+rVV10 against rev-vdW-DF2": {"on_each_member's_sign": {"agree": 2, "disagree": 0}, "on_each_pair's_order": {"agree": 1, "disagree": 0}, "mean_difference": 12.1, "mean_absolute_difference_as_percent_of_the_mean_size": 6.4, "mean_absolute_difference_in_changes_between_members_as_percent_of_their_mean_size": 21.2}, "PBE0-D4 against rev-vdW-DF2": {"on_each_member's_sign": {"agree": 2, "disagree": 0}, "on_each_pair's_order": {"agree": 1, "disagree": 0}, "mean_difference": -30.2, "mean_absolute_difference_as_percent_of_the_mean_size": 16.1, "mean_absolute_difference_in_changes_between_members_as_percent_of_their_mean_size": 6.6}}}]}